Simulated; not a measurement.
{"formula": "AgSn5", "space_group": "Cmmm", "property": "Bader charges", "method": {"name": "r²SCAN, with Bader's analysis of the density", "program": "our DFT code", "known_error": "In our tests on over 100 crystals, our DFT code's and VASP's mean charges of an element differed by 0.01 e in the median, and by about 0.3 e at most, in perchlorates, where our DFT code's match a calculation with all the electrons."}, "notes": ["Sites are numbered by element in the order of the structure's list, and are given only where an element's atoms differ by 0.05 e or more.", "A Bader charge is not an oxidation state: in a salt it's usually smaller, and in an alloy it also counts how the atoms share the space.", "Our own script averages the atoms' charges, and gives any maximum of the density on a bond between two like atoms of a non-metal or metalloid to those atoms.", "Electrons between the atoms, as in an electride, count as an atom's unless the density has a maximum there.", "The values leave out spin–orbit coupling.", "The remaining notes are on the crystal's structure and ground state.", "r²SCAN puts grey tin, the reference for Sn, about 0.1 eV per atom too far below white tin, the metal (against the real difference in Mehl et al., arXiv:2010.07168). So a metal's formation energy can be about 0.1 eV too high for each Sn atom, as our fit to measured intermetallics also finds, with a wide scatter. That changes its energy above the hull only where elemental Sn is a competing phase."], "structure": {"cell": {"a": 3.202, "b": 17.732, "c": 5.546}, "sites": [["Ag", "2a", 0, 0, 0], ["Sn", "2c", 0.5, 0, 0.5], ["Sn", "4i", 0, 0.3597, 0], ["Sn", "4j", 0, 0.1707, 0.5]], "relaxed_in": "r²SCAN", "starting_structure": "a calculated one from the Alexandria database"}, "values": {"mean_charges_e": {"Ag": -0.24, "Sn": 0.05}, "charges_of_unlike_sites_e": {"Sn1": 0.1, "Sn2": 0.06, "Sn3": 0.01}, "mean_basin_volumes_Å3": {"Ag": 21.2, "Sn": 27.3}}, "ground_state": {"method": "r²SCAN", "program": "our DFT code", "energy_above_hull_meV_per_atom": 234, "magnetic_order": "none"}, "run_times": {"this_property": ["Our DFT code, r²SCAN single point with Bader charges (6 atoms, 756 k-points): 40 s on 4 vCPUs (Intel Xeon)."]}}